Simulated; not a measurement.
{"series": "A metal's adatom takes a ligand from the terrace and desorbs (the metal and its face: Nb on Nb(110); the element that it takes: Cl; the atoms of that element that it already has: 4; its other ligands, which are O atoms: 0)", "what_changes": "the atoms of that element on the cell's terrace", "about": "These values are gathered from the members' own records, and the series may have further members that aren't given here. A pair of members is compared in the methods that have both. The methods disagree on it if two put it in opposite orders, each by more than any stated margin, and it's otherwise too close to tell if one is within that margin. Signs are counted likewise. A percentage is null where the mean size is within the margin. Agreement between methods doesn't show that they're right.", "quantities": [{"quantity": "the reaction energy of the ligand's uptake, to the lowest adsorbed product found, in eV", "methods_and_checks": ["Plane-wave PAW DFT on slabs in the DFT code, with no zero-point terms. A learned potential proposed the structures, r²SCAN+rVV10 converged them, and any other method is a single point on those. This sort of step hasn't been checked against measurements. In a related check of 14 measured bonds of H, O, Cl and I atoms to metals, r²SCAN+rVV10 overbound by a mean 12% (28% in the four with a halogen), where RPBE erred by 5%. RPBE has no dispersion term, so can put a state that dispersion binds, as it does a large adsorbed molecule, far too high. The methods' agreement is therefore also counted without it."], "members": [{"member": "1", "note": "Its own record lists a doubt. It counts from a form of the surface 0.18 eV below the prepared one.", "r²SCAN+rVV10": 0.93, "rev-vdW-DF2": 0.8, "RPBE": 0.59}, {"member": "4", "note": "Its own record lists a doubt.", "r²SCAN+rVV10": 1.01, "rev-vdW-DF2": 0.84, "RPBE": 0.57}, {"member": "6", "note": "Its own record lists a doubt.", "r²SCAN+rVV10": 0.7, "rev-vdW-DF2": 0.55, "RPBE": 0.15}], "agreement": {"margin": 0.03, "all methods but RPBE": {"on_each_member's_sign": {"agree": 3, "disagree": 0}, "on_each_pair's_order": {"agree": 3, "disagree": 0}}, "all methods": {"on_each_member's_sign": {"agree": 3, "disagree": 0}, "on_each_pair's_order": {"agree": 2, "disagree": 0, "too_close_to_tell": 1}}, "rev-vdW-DF2 against r²SCAN+rVV10": {"on_each_member's_sign": {"agree": 3, "disagree": 0}, "on_each_pair's_order": {"agree": 3, "disagree": 0}, "mean_difference": -0.15, "mean_absolute_difference_as_percent_of_the_mean_size": 17.0, "mean_absolute_difference_in_changes_between_members_as_percent_of_their_mean_size": 12.9}, "RPBE against r²SCAN+rVV10": {"on_each_member's_sign": {"agree": 3, "disagree": 0}, "on_each_pair's_order": {"agree": 2, "disagree": 0, "too_close_to_tell": 1}, "mean_difference": -0.443, "mean_absolute_difference_as_percent_of_the_mean_size": 50.4, "mean_absolute_difference_in_changes_between_members_as_percent_of_their_mean_size": 67.7}}}, {"quantity": "the desorption energy of the lowest adsorbed product found, in eV", "methods_and_checks": ["Plane-wave PAW DFT on slabs in the DFT code, with no zero-point terms. A learned potential proposed the structures, r²SCAN+rVV10 converged them, and any other method is a single point on those. This sort of step hasn't been checked against measurements. In a related check of 14 measured bonds of H, O, Cl and I atoms to metals, r²SCAN+rVV10 overbound by a mean 12% (28% in the four with a halogen), where RPBE erred by 5%. RPBE has no dispersion term, so can put a state that dispersion binds, as it does a large adsorbed molecule, far too high. The methods' agreement is therefore also counted without it."], "members": [{"member": "1", "note": "Its own record lists a doubt.", "r²SCAN+rVV10": 6.92, "rev-vdW-DF2": 6.04, "RPBE": 3.88}, {"member": "4", "note": "Its own record lists a doubt.", "r²SCAN+rVV10": 6.46, "rev-vdW-DF2": 5.66, "RPBE": 3.4}, {"member": "6", "note": "Its own record lists a doubt.", "r²SCAN+rVV10": 5.96, "rev-vdW-DF2": 5.15, "RPBE": 2.73}], "agreement": {"margin": 0.03, "all methods but RPBE": {"on_each_member's_sign": {"agree": 3, "disagree": 0}, "on_each_pair's_order": {"agree": 3, "disagree": 0}}, "all methods": {"on_each_member's_sign": {"agree": 3, "disagree": 0}, "on_each_pair's_order": {"agree": 3, "disagree": 0}}, "rev-vdW-DF2 against r²SCAN+rVV10": {"on_each_member's_sign": {"agree": 3, "disagree": 0}, "on_each_pair's_order": {"agree": 3, "disagree": 0}, "mean_difference": -0.83, "mean_absolute_difference_as_percent_of_the_mean_size": 12.9, "mean_absolute_difference_in_changes_between_members_as_percent_of_their_mean_size": 8.3}, "RPBE against r²SCAN+rVV10": {"on_each_member's_sign": {"agree": 3, "disagree": 0}, "on_each_pair's_order": {"agree": 3, "disagree": 0}, "mean_difference": -3.11, "mean_absolute_difference_as_percent_of_the_mean_size": 48.2, "mean_absolute_difference_in_changes_between_members_as_percent_of_their_mean_size": 19.8}}}, {"quantity": "the reaction energy, to the product in the gas, in eV", "methods_and_checks": ["Plane-wave PAW DFT on slabs in the DFT code, with no zero-point terms. A learned potential proposed the structures, r²SCAN+rVV10 converged them, and any other method is a single point on those. This sort of step hasn't been checked against measurements. In a related check of 14 measured bonds of H, O, Cl and I atoms to metals, r²SCAN+rVV10 overbound by a mean 12% (28% in the four with a halogen), where RPBE erred by 5%. RPBE has no dispersion term, so can put a state that dispersion binds, as it does a large adsorbed molecule, far too high. The methods' agreement is therefore also counted without it."], "members": [{"member": "1", "note": "Its own record lists a doubt. It counts from a form of the surface 0.18 eV below the prepared one.", "r²SCAN+rVV10": 7.84, "rev-vdW-DF2": 6.84, "RPBE": 4.47}, {"member": "4", "note": "Its own record lists a doubt.", "r²SCAN+rVV10": 7.47, "rev-vdW-DF2": 6.5, "RPBE": 3.97}, {"member": "6", "note": "Its own record lists a doubt.", "r²SCAN+rVV10": 6.66, "rev-vdW-DF2": 5.69, "RPBE": 2.88}], "agreement": {"margin": 0.03, "all methods but RPBE": {"on_each_member's_sign": {"agree": 3, "disagree": 0}, "on_each_pair's_order": {"agree": 3, "disagree": 0}}, "all methods": {"on_each_member's_sign": {"agree": 3, "disagree": 0}, "on_each_pair's_order": {"agree": 3, "disagree": 0}}, "rev-vdW-DF2 against r²SCAN+rVV10": {"on_each_member's_sign": {"agree": 3, "disagree": 0}, "on_each_pair's_order": {"agree": 3, "disagree": 0}, "mean_difference": -0.98, "mean_absolute_difference_as_percent_of_the_mean_size": 13.4, "mean_absolute_difference_in_changes_between_members_as_percent_of_their_mean_size": 2.5}, "RPBE against r²SCAN+rVV10": {"on_each_member's_sign": {"agree": 3, "disagree": 0}, "on_each_pair's_order": {"agree": 3, "disagree": 0}, "mean_difference": -3.55, "mean_absolute_difference_as_percent_of_the_mean_size": 48.5, "mean_absolute_difference_in_changes_between_members_as_percent_of_their_mean_size": 34.7}}}]}